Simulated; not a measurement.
{"formula": "C3H12BN", "space_group": "P2_1/c", "property": "effective masses", "method": {"name": "r²SCAN+rVV10 without spin–orbit coupling or phonons, as the bare bands' conductivity masses, averaged over each edge's carriers at 300 K", "program": "The DFT code and BoltzTraP2 26.3.1"}, "notes": ["A carrier's mass is the harmonic mean over directions.", "The distance to the next band is the least at one k-point, among the states within 0.1 eV of the edge.", "Values are capped at 50 mₑ. A heavier mass is only rough, and the interpolation's noise can make it far too light.", "Coordinates of k are in the reciprocal axes of the conventional cell.", "The remaining notes are on the crystal's structure and ground state.", "In a crystal of molecules, the gap in r²SCAN+rVV10 was typically 35 to 45% narrower than by G₀W₀ in our tests."], "caution": "Some of these results are doubtful; see the notes after them.", "structure": {"cell": {"a": 9.01, "b": 8.428, "c": 7.192, "beta": 99.56}, "sites": [["C", "4e", 0.0352, 0.1136, 0.298], ["C", "4e", 0.1555, 0.0015, 0.2494], ["C", "4e", 0.3052, 0.0861, 0.2608], ["H", "4e", 0.0221, 0.2162, 0.204], ["H", "4e", 0.0664, 0.158, 0.442], ["H", "4e", 0.0743, 0.5558, 0.2128], ["H", "4e", 0.122, 0.5475, 0.6073], ["H", "4e", 0.1697, 0.599, 0.8471], ["H", "4e", 0.2983, 0.1832, 0.1591], ["H", "4e", 0.3407, 0.1369, 0.4009], ["H", "4e", 0.3243, 0.0399, 0.802], ["H", "4e", 0.3749, 0.6112, 0.1038], ["H", "4e", 0.3971, 0.5681, 0.5903], ["H", "4e", 0.4261, 0.6682, 0.3763], ["H", "4e", 0.431, 0.6168, 0.8117], ["B", "4e", 0.412, 0.5594, 0.2622], ["N", "4e", 0.4267, 0.5214, 0.723]], "relaxed_in": "r²SCAN+rVV10", "starting_structure": "a measured one from the Crystallography Open Database"}, "values": {"electron_mass_mₑ": 2.0, "electron_masses_by_direction_mₑ": {"at 6° from [10−1]": 1.5, "along b": 1.8, "at 7° from [101]": 3.1}, "electron_density_of_states_mass_mₑ": 2.2, "effective_density_of_conduction_states_at_300_K_per_cm3": 8e+19, "conduction_bottom_at": "Γ", "distance_to_the_next_conduction_band_eV": 0.06, "hole_mass_mₑ": 13, "hole_masses_by_direction_mₑ": {"along c": 6.5, "along b": 13, "normal to the bc plane": "over 50"}, "hole_density_of_states_mass_mₑ": 12, "effective_density_of_valence_states_at_300_K_per_cm3": 1e+21, "valence_top_at": "zone-boundary point k = (0.5, 0, 0)", "distance_to_the_next_valence_band_eV": 0.0}, "ground_state": {"method": "r²SCAN+rVV10", "program": "dft", "energy_above_hull_meV_per_atom": 174, "magnetic_order": "none"}, "notes_on_the_results": {"notes": ["The valence band comes within 0.02 eV of its top at Γ too.", "Holes, whose edge lies at the zone-boundary point k = (0.5, 0, 0): 6.48 mₑ along c, 13.3 along b and 110 normal to the bc plane, with a harmonic mean of 12.6. Their band comes within 0.02 eV of that edge at Γ, where the gap counts as direct. Their density-of-states mass, with all bands and valleys, is 12.0 mₑ. At the edge's own wavevector, the next band lies 0.26 eV lower. Among the states within 0.1 eV of the edge, that vertical distance falls to zero.", "The remaining notes are on the crystal's structure and ground state.", "Its volume ends 7% smaller than in the measured structure from which it began. The calculation leaves out thermal and zero-point expansion."], "on_the_method": {"known_error": "We have no test on crystals of molecules or on bands as narrow as its holes', whose masses depend strongly on the functional, and whose real carriers often hop as small polarons."}}, "run_times": {"this_property": ["r²SCAN+rVV10 single point with band energies, 5 runs (68 atoms, 24 k-points): from 13 s (bands at 35 k-points) to 35 s (bands at 320 k-points) on 16 vCPUs (AMD EPYC), summing to 2.0 min.", "BoltzTraP2, band interpolation and Boltzmann transport (68 atoms, 10 bands, 436 irreducible k-points): 3 s on 4 vCPUs (AMD EPYC).", "Together these used 32 vCPU-minutes."]}}